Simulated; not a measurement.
{"formula": "BaMg4Zn2", "space_group": "Cmmm", "property": "orbital make-up of the electronic states", "method": {"name": "r²SCAN, with Löwdin's projections of the states", "program": "our DFT code", "known_error": "In our tests on 61 crystals, our DFT code and VASP agreed within 0.05 eV on a centre and 1 point on a share nine times in ten, but another choice of orbitals often changes a share by 10 to 60% of itself, and typically moves a centre by 0.1 eV, or by 0.3 for an early metal's d and 0.7 for a metal's p."}, "notes": ["Our DFT code projects the states on free atoms' orbitals, made orthogonal by Löwdin's method, and our own script averages over energy, so counts and shares are approximate.", "A shell's centre is the mean energy of the middle 80% of its filled states, over all its element's atoms, and its marks are the means around their 10% and 90% points. Its count includes its share of the bonds, so a formally empty shell has one too.", "In our tests against measurement (in arXiv:1505.05245 and arXiv:2007.11150), r²SCAN put the d states of Zn and Cd 1.6 to 3.2 eV too high.", "Energies are from the Fermi level, and states are counted down to −17 eV. A shell may have gaps between its marks, so its centre is a mean and needn't be a level. Weight in a distant band can pull a mark far out, and the centre too.", "Densities of states are of both spins, and are converged to about 5%, except beside narrow peaks and in dips. Those at the Fermi level are averaged over about 0.1 eV, so beside a steep edge they take in its tail.", "The empty d shell of Ba is projected on for the shares, and not for the counts.", "The d shell of Ba is wide enough to take in part of the neighbours' states, so its weight at the Fermi level can be too high.", "These states are calculated without spin–orbit coupling, which would split Ba 5p."], "caution": "Some of these results are doubtful; see the notes after them.", "values": {"filled_shells": {"Ba 5p": {"electrons_per_atom": 6.0, "centre_eV": -13.64, "lower_mark_eV": -13.7, "upper_mark_eV": -13.5}, "Zn 3d": {"electrons_per_atom": 10.0, "centre_eV": -7.28, "lower_mark_eV": -7.5, "upper_mark_eV": -7.1}}, "states_at_the_fermi_level_per_eV_per_atom": 0.58, "mean_states_per_eV_per_atom_in_ranges_from_the_fermi_level": {"−1.5 to 0 eV": 0.48, "−0.3 to 0 eV": 0.6, "0 to 0.3 eV": 0.56, "0 to 1.5 eV": 0.44}, "shares_at_the_fermi_level_percent": {"Ba 5d": 29, "the rest": 70}, "states_at_the_fermi_level_per_eV_per_atom_of_its_element": {"Ba 5d": 1.19, "Zn 3d": 0.006}}, "structure": {"cell": {"a": 4.59, "b": 16.499, "c": 4.63}, "sites": [["Ba", "2a", 0, 0, 0], ["Mg", "4i", 0, 0.3169, 0], ["Mg", "4j", 0, 0.1833, 0.5], ["Zn", "4j", 0, 0.4186, 0.5]], "relaxed_in": "r²SCAN", "starting_structure": "a calculated one from the Alexandria database"}, "ground_state": {"method": "r²SCAN", "program": "our DFT code", "energy_above_hull_meV_per_atom": 22, "magnetic_order": "none"}, "notes_on_the_results": {"notes": ["Within 1.5 eV of the Fermi level the density of states, per eV and atom and averaged over about 0.1 eV, is highest (0.61) at −0.30 eV. It stays above half of that from −2.03 to +1.48 eV, which reaches beyond those 1.5 eV. Within 1.5 eV of the Fermi level it is lowest (0.28) at the upper end of that range.", "The rest of the states lies in shells that aren't named, such as most elements' outer s, or in no orbital, as between the atoms. At the Fermi level it is so large that the named shells are a poor description. Most metals' empty p shells aren't projected on, so their neighbours' counts and shares take in part of that weight."]}, "run_times": {"this_property": ["Our DFT code, r²SCAN single point with density of states, 2 runs (7 atoms, 8×8×8 k-mesh, 3,150-point k-mesh for the density of states): 23 to 25 s each on 16 vCPUs (AMD EPYC).", "Of these, the runs added for the analysis of the shells (methods run: r²SCAN) used 6.7 vCPU-minutes.", "Of these, the runs added for the analysis of the Fermi level (methods run: r²SCAN) used 6.1 vCPU-minutes.", "A calculation may also rest on runs that weren't added for it."]}}